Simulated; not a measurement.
{"material": "amorphous Si₅₂La₃₅Al₁₃ oxide", "nominal_atomic_percent": {"Al": 4.71, "La": 12.68, "O": 63.77, "Si": 18.84}, "how_its_cells_were_made": "The learned potential PET-MAD-S 1.6 cooled 6 melts of about 101 atoms (starting temperature 3900 to 4200 K) at 85 to 93 K/ps, with its pressure corrected to DFT's, to 45% of their starting temperature, and then to 300 K in a few ps. VASP, in r²SCAN+rVV10 without spin, then relaxed each glass's atoms and volume at 0 K. Springs kept the hot anions from pairing. So fast a quench leaves more disorder than a real glass has, and the composition may really crystallise or unmix.", "cell": "Number 4 of 6. One cell's values scatter about the glass's.", "atoms_in_the_cell": {"Al": 5, "La": 13, "O": 65, "Si": 19}, "structure": {"method": "A learned potential's quench, last relaxed in r²SCAN+rVV10 by our DFT code.", "cubic_cell_side_angstrom": 11.333, "positions_angstrom": {"Al": [[11.22, 3.46, 7.05], [1.49, 1.55, 8.47], [5.35, 10.77, 5.9], [10.4, 1.34, 4.61], [8.11, 4.63, 7.01]], "La": [[1.53, 9.82, 10.19], [5.49, 10.51, 9.16], [7.11, 7.68, 6.87], [6.41, 2.93, 4.32], [9.95, 9.19, 4.61], [7.89, 11.13, 0.57], [2.1, 7.67, 6.37], [5.35, 2.76, 0.24], [4.87, 4.48, 7.59], [0.94, 6.15, 2.93], [2.07, 4.34, 10.09], [6.69, 6.18, 10.3], [2.12, 9.82, 2.91]], "O": [[8.8, 2.26, 5.12], [0.53, 5.44, 0.13], [5.09, 7.4, 9.04], [7.15, 2.94, 6.94], [11.31, 2.22, 5.9], [6.55, 0.51, 5.15], [0.5, 9.53, 0.85], [3.68, 5.12, 1.25], [7.21, 1.18, 2.71], [0.62, 3.06, 8.61], [4.87, 5.21, 3.68], [1.58, 0.83, 10.09], [9.06, 11.32, 4.31], [8.21, 7.45, 4.64], [0.61, 8.32, 3.6], [2.55, 1.06, 5.51], [8.61, 9.6, 6.68], [7.69, 4.92, 5.2], [11.14, 7.65, 6.28], [1.19, 0.08, 7.57], [9.39, 9.17, 11.16], [9.51, 9.64, 2.3], [7.0, 9.94, 3.39], [4.56, 10.11, 4.46], [4.99, 7.33, 0.69], [5.54, 7.74, 3.77], [8.38, 5.53, 2.68], [2.94, 6.69, 10.59], [9.45, 3.46, 7.4], [10.19, 5.79, 4.59], [6.42, 9.27, 11.21], [10.56, 7.33, 1.31], [10.14, 9.75, 8.75], [9.08, 0.79, 7.42], [0.2, 11.19, 4.91], [3.01, 2.34, 7.89], [2.97, 5.9, 8.2], [6.94, 5.41, 8.07], [2.31, 4.37, 3.32], [3.82, 9.52, 10.88], [6.04, 0.79, 10.8], [9.13, 5.71, 0.02], [3.03, 7.0, 4.36], [4.52, 2.86, 5.79], [5.79, 9.52, 7.0], [2.14, 9.81, 5.67], [4.66, 3.0, 2.54], [0.61, 2.41, 0.68], [9.19, 6.06, 7.03], [9.61, 1.19, 0.56], [5.0, 6.44, 6.04], [2.52, 7.54, 1.71], [7.16, 4.31, 0.69], [8.19, 7.79, 9.17], [2.24, 0.23, 1.23], [7.77, 10.66, 9.11], [10.78, 1.77, 2.97], [4.57, 0.49, 7.07], [4.91, 4.43, 9.9], [9.77, 3.67, 1.51], [0.37, 5.11, 6.65], [10.73, 7.4, 9.97], [3.01, 2.56, 11.25], [4.74, 9.57, 2.01], [2.65, 8.45, 8.6]], "Si": [[10.5, 2.17, 1.47], [9.51, 8.52, 9.66], [3.51, 7.16, 9.1], [10.37, 8.97, 1.18], [3.79, 4.33, 2.76], [3.65, 1.71, 6.51], [4.99, 8.99, 0.5], [8.55, 5.94, 4.24], [4.59, 6.61, 4.49], [8.6, 4.72, 1.27], [5.5, 9.31, 3.44], [10.56, 6.17, 6.21], [10.63, 6.41, 11.28], [1.45, 11.25, 5.95], [8.87, 10.57, 7.93], [7.53, 0.11, 3.89], [8.6, 2.18, 6.72], [1.88, 1.46, 0.29], [3.49, 6.68, 0.81]]}}, "density": {"method": "The volume that VASP's r²SCAN+rVV10 gave after the learned potential's quench.", "known_error": "It was 4% from the measured density (root mean square) in 45 oxide glasses and dense films.", "g_per_cm3": 4.01}, "thermal_conductivity": {"method": "Calculated by the harmonic theory of Allen and Feldman, in r²SCAN+rVV10 without spin, by our plane-wave PAW DFT code. That relaxed the cell's atoms again at its volume, to 0.003 eV/Å, and found its force constants by perturbation theory, at 500 eV and Γ. They were interpolated to 4×4×4 wavevectors, with the long-ranged forces of the Born charges. A mode's diffusivity sums its couplings to the others by the heat flux, and we gave that sum's delta function a Gaussian's standard deviation of 1.2 meV, which is four spacings of the lower half of the modes. The modes have Bose–Einstein statistics, and the structure is frozen at every temperature. Anharmonicity, the long free paths of sound waves, any electrons' heat and a film's interfaces are left out.", "known_error": "It usually reads low, and it failed its check on films. For about 55 bulk oxide glasses at room temperature, it gave a median 0.8 of the measured value, and 0.65 to 1.1 for eight in ten. About a quarter of those were measured as diffusivities, which we multiplied by our own heat capacities. For 19 oxide and nitride films the median was 0.8 too, but that range was 0.5 to 1.6, and it predicted the changes between one laboratory's films no better than assuming none. In–Zn and In–Ga–Zn oxides read 0.45 to 0.75, and no oxide of Hf or Zr could be checked. Other temperatures are nearly unchecked, and the cold values can be much lower still, as Si₃N₄'s was at 100 K.", "cautions": ["Some of these results are doubtful; see the notes after them."], "at_300_k_w_per_m_k": 0.646, "along_x_y_and_z_at_300_k_w_per_m_k": [0.576, 0.657, 0.705], "by_temperature_w_per_m_k": {"100 K": 0.355, "150 K": 0.468, "200 K": 0.547, "250 K": 0.604, "300 K": 0.646, "400 K": 0.703, "500 K": 0.737, "600 K": 0.76}, "notes_on_the_results": {"cautions": ["In this cell, some interpolated modes away from Γ are imaginary, and are left out."]}}, "dielectric_response": {"method": "Perturbation theory in r²SCAN+rVV10 by our DFT code, on a shifted 2×2×2 mesh, with the ions' part from the harmonic modes at Γ. One soft mode can dominate that part in a cell.", "known_error": "These weren't themselves checked against measurements. In 356 oxide cells both constants were a median 2% above those of a method in VASP, whose static constant erred by about 25% against measured oxides. That one was 1.6 to 1.8 times too high for five of nine films with much La or Zr, and only 0.4 to 0.6 of the four highest measured constants, those of Nb₂O₅, SrTa₂O₆, LaLuO₃ and a bismuth borate.", "electronic_dielectric_constant": 2.97, "static_dielectric_constant": 13.1, "mean_born_charges_e": {"Al": 2.75, "La": 3.95, "O": -1.94, "Si": 3.21}}, "run_times": ["r²SCAN+rVV10 relaxation, perturbation theory with a field and Allen–Feldman sums in our DFT code (102 atoms): 533 s on 16 vCPUs (AMD EPYC)."]}